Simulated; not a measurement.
{"formula": "CaZr4S8", "space_group": "C2/m", "property": "electric field gradients and quadrupole couplings", "method": {"name": "r²SCAN", "program": "dft", "known_error": "In our tests on 74 crystals, 83 quadrupole couplings of various elements lay typically 10% from the measured ones, and within 25% four times in five, though small ones can be far off."}, "notes": ["The gradients are for atoms at rest. Vzz is the tensor's principal value of largest size. A coupling is the size of eQVzz/h, for the isotope's tabulated quadrupole moment Q (Stone, IAEA, INDC(NDS)-0833, 2021). A site's number counts its element's sites in the structure's order."], "caution": "Some of these results are doubtful; see the notes after them.", "structure": {"cell": {"a": 12.631, "b": 7.302, "c": 9.259, "beta": 132.14}, "sites": [["Ca", "2a", 0, 0, 0], ["Zr", "4h", 0, 0.2558, 0.5], ["Zr", "4i", 0.2612, 0, 0.5186], ["S", "4i", 0.0177, 0, 0.7105], ["S", "4i", 0.4712, 0, 0.2769], ["S", "8j", 0.2244, 0.2434, 0.2789]], "relaxed_in": "r²SCAN", "starting_structure": "a calculated one from the Alexandria database"}, "values": {"sites": {"Ca": {"Vzz_1e21_V_per_m2": -2.4, "asymmetry": 0.15, "isotope": "43Ca", "quadrupole_coupling_size_MHz": 2.37, "highest_NQR_line_MHz": 0.507}, "Zr1": {"Vzz_1e21_V_per_m2": -2.39, "asymmetry": 0.68, "isotope": "91Zr", "quadrupole_coupling_size_MHz": 10.2, "highest_NQR_line_MHz": 2.84}, "Zr2": {"Vzz_1e21_V_per_m2": -2.79, "asymmetry": 0.27, "isotope": "91Zr", "quadrupole_coupling_size_MHz": 11.9, "highest_NQR_line_MHz": 3.51}, "S1": {"Vzz_1e21_V_per_m2": 0.87, "asymmetry": 0.77, "Vzz_axis": "at 68° to its shortest bond (to Zr)", "isotope": "33S", "quadrupole_coupling_size_MHz": 1.45, "highest_NQR_line_MHz": 0.796}, "S2": {"Vzz_1e21_V_per_m2": -0.67, "asymmetry": 0.14, "Vzz_axis": "towards a neighbouring Zr", "isotope": "33S", "quadrupole_coupling_size_MHz": 1.12, "highest_NQR_line_MHz": 0.563}, "S3": {"Vzz_1e21_V_per_m2": -1.1, "asymmetry": 0.91, "Vzz_axis": "at 22° to its shortest bond (to Zr)", "isotope": "33S", "quadrupole_coupling_size_MHz": 1.84, "highest_NQR_line_MHz": 1.04}}}, "ground_state": {"method": "r²SCAN", "program": "dft", "energy_above_hull_meV_per_atom": 14, "magnetic_order": "none"}, "notes_on_the_results": {"notes": ["By Löwdin's projections, S1's p orbital along the axis of Vzz holds 1.56 electrons, and the two across it 1.59 each on average; S2's p orbital along the axis of Vzz holds 1.55 electrons, and the two across it 1.54 each on average; S3's p orbital along the axis of Vzz holds 1.58 electrons, and the two across it 1.57 each on average. These counts move charge from anions to cations, so they compare only between sites with like neighbours, and to about 0.03 electron. In our tests an imbalance of under 0.2 electron followed the gradient poorly.", "At Ca, Zr1 and Zr2, a coarser mesh of k-points may change the gradient by up to a quarter, or by 0.04 × 10²¹ V/m² where it is small.", "Where the asymmetry is near 1, Vzz's sign and axis say little.", "The remaining notes are on the crystal's structure and ground state.", "The crystal lies 14 meV per atom above another structure of this formula, one built by analogy with a form of CaTi₄S₈, in space group R-3m."]}, "run_times": {"this_property": ["r²SCAN single point with electric field gradients, 2 runs (13 atoms): 13 s (294 k-points) and 17 s (648 k-points) on 16 vCPUs.", "r²SCAN single point (13 atoms, 294 k-points): 12 s on 16 vCPUs (AMD EPYC).", "Together these used 11 vCPU-minutes."]}}